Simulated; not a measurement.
{"formula": "Tl2VBr5Cl", "space_group": "I4mm", "property": "magnetic ground state among collinear orders", "method": {"name": "r²SCAN+U+rVV10 (U = 1 eV on V)", "program": "dft", "known_error": "On oxides and halides with a U in our tests, it told rightly whether a magnet has a net moment or is an antiferromagnet in 158 of 184, missed measured ordered moments by 0.3 μB on average, and gave an order to 10 of 11 that really have none. Its competing phases and elements may have used any of our builds. Put on one zero, their energies agreed within 0.13 meV per atom in nine of ten, but about one magnetic run in fifty ended in another state."}, "notes": ["The moments are spins alone, and a site's is that within a sphere whose radius is about 0.4 of its atom's shortest bond.", "A label such as Br1 counts that element's sites, in the structure's order.", "The values with spin–orbit coupling rest on a further run, with no atom moved and the spins started along c. All the others leave it out.", "In our tests on five chlorides and bromides, the gap in r²SCAN with a U was up to 1.5 eV too narrow.", "A U can give moments to a compound with one d electron that really has none, as it does the metal SrVO₃, and VO₂, whose ions really pair."], "caution": "Some of these results are doubtful; see the notes after them.", "structure": {"cell": {"a": 7.41, "c": 9.347}, "sites": [["Tl", "4b", 0, 0.5, 0], ["V", "2a", 0, 0, 0.2532], ["Br", "2a", 0, 0, 0.9959], ["Br", "8c", 0.2397, 0.2397, 0.25], ["Cl", "2a", 0, 0, 0.493]], "relaxed_in": "r²SCAN+U+rVV10 (U = 1 eV on V)", "starting_structure": "a calculated one from the Alexandria database"}, "values": {"magnetic_order": "antiferromagnetic", "kind_of_order_is_decided_in_this_method": false, "net_moment_μB_per_formula_unit": 0.0, "site_moments_μB": {"V": [1.0, -1.0], "Br1": [0.05, -0.05], "Cl": [0.05, -0.05]}, "with_spin_orbit": {"sizes_of_spin_moments_μB": {"V": 1.0}}, "without_it_on_the_same_k_points": {"sizes_of_spin_moments_μB": {"V": 1.0}}, "list_of_orders": [{"order": "the ground state's order (spins opposed in half of the V–V pairs at 7.02 Å and all at 7.41 Å)", "energy_meV_per_magnetic_atom": -0.9}, {"order": "spins opposed in half of the V–V pairs at 7.02 Å and half at 7.41 Å", "energy_meV_per_magnetic_atom": -0.4}, {"order": "parallel spins", "energy_meV_per_magnetic_atom": 0}, {"order": "spins opposed in all of the V–V pairs at 7.02 Å and none at 7.41 Å", "energy_meV_per_magnetic_atom": 0.1}]}, "ground_state": {"method": "r²SCAN+U+rVV10", "program": "dft", "energy_above_hull_meV_per_atom": 23}, "notes_on_the_results": {"notes": ["By their coarse meshes of k-points, the list's energies can be several meV off.", "The magnetic order is undecided, since the lowest states are too close to rank with confidence. One of them has a net moment of 1.0 μB per formula unit, and the values are for another. Spins are opposed in half of the V–V pairs at 7.02 Å and in all at 7.41 Å. The spins form alternating (110) layers, 5.2 Å apart. With its spins parallel, the net moment is 1.00 μB per formula unit, which counts the spin outside the spheres too. The spins lie 7.0 Å or more apart and hardly couple, so they would be paramagnetic at all but the lowest temperatures.", "This is the lowest state found from five collinear starts. The list's distances and energies, per V, are from rougher runs with fewer k-points, on the structure relaxed from parallel spins. With the full k-points, and relaxed only where that promised a gain, this state lies 0.8 meV per V below parallel spins. Relaxing this order promised next to no gain, so its structure is the one to which the parallel start relaxed. The gap depends on the order: in r²SCAN+U+rVV10 and on the same k-points, another state, with a net moment of 1.0 μB per formula unit, has a gap that is 0.14 eV narrower. In the rougher runs, an opposed order at +0.1 meV per V has a gap in r²SCAN+U+rVV10 that is 0.26 eV wider than parallel spins'. The list leaves out the state without moments, which lies at +807.", "The electrons with a U may settle in several states, and this is the lowest that a search found in this cell."]}}